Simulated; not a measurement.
{"step": "Mo(NH)Cl* → Mo(HCl)N*", "face": "β-Mo₂N(001)", "about": "Part of a network of reactions for the thermal atomic layer deposition of Mo2N on itself. The slab was cut from the crystal at rev-vdW-DF2's lattice (a = 4.244, c = 7.987 Å), and is 10.3 Å thick, with its lowest 67% of atoms held and Mo and N outermost. In rev-vdW-DF2 it had the lowest surface energy of 12 endings with the film's own formula, of 8 low-index faces that aren't polar, each in its smallest cell. In rev-vdW-DF2's tests of this slab with Cl, CO and an adatom, a finer k-mesh than the energies' moved an energy of adsorption by up to 0.03 eV (1.3%), a wider cell (where the site was the same) by 0.01 eV (0.4%), and more held layers by 0.01 eV (0.6%), where the percentages are of those energies' mean size. In rev-vdW-DF2 3.5% of the bulk crystal's phonon modes are imaginary, down to 125i cm⁻¹, so it may distort, though this slab didn't. By that functional's static energies this ending would take up more N wherever the film is stable, so a lone fragment here binds to a face that would probably be partly covered. Vibrations are taken on a rigid slab, so by the reduced mass the stretch of a bond to one of its N, other than H's, can be a quarter or more too low. The film is taken to be this form of the crystal, though it may grow in another, or be amorphous.", "method": "Plane-wave PAW DFT in our DFT code. rev-vdW-DF2 made the structures and vibrations, from starts that learned potentials proposed, and r²SCAN+rVV10, optB88-vdW and RPBE are single points on those structures. optB88-vdW is close kin to rev-vdW-DF2, so their agreement shows little, and RPBE has no dispersion, so it binds large fragments too weakly. A star marks what is adsorbed. Each fragment is alone in its cell on a clean face, where a film that grows is crowded and rough. Energies are electronic, with no zero-point energy unless they say so. The slab is Mo72N36, with its lowest 72 atoms held, in a cell of 1.08 nm² by 27.5 Å, with a dipole correction. Its k-mesh is 2×2 shifted for structures and 3×3 shifted for energies, which are extrapolated from a Gaussian smearing of 0.2 eV. Each energy had a search for lower electronic states. rev-vdW-DF2's also tested for a magnet, and the other methods have spin only where it found one. Wavenumbers are with the slab held still, so by the reduced mass the stretch of a bond to one of its atoms is too low, by up to about half where that atom is much the lighter. Reactants and products are each at their lowest found, and apart, from runs that aren't among those timed here. Atoms count as bonded within 1.22 times the sum of their covalent radii plus 0.1 Å, and hollows of different stacking aren't told apart.", "search": "The learned potential PET-MAD began 18 scans and 40 guesses with the bonds half made, and refined the lowest, which it also tried at 24 other places. Another learned potential climbed from 32 copies of the lowest tops. DFT tried 3 of the lowest paths, and a lower one may exist. Moves between sites and conformers are taken to be faster than the step. One calculator jumped between all these structures, which is the likely cause of any warning on its trajectory's energy.", "known_errors": ["Against 15 barriers of small molecules on Ru, Rh, Ir and NiAl, derived from measurements (three are those of functionals that match molecular beams, one of them RPBE), the mean absolute error was 0.41 eV (46% of the mean size) in rev-vdW-DF2, 0.50 (55%) in r²SCAN+rVV10, 0.35 (39%) in optB88-vdW and 0.16 (18%) in RPBE. On average rev-vdW-DF2 put the 7 from the gas 0.56 eV (77%) too low, the 5 splittings on the surface 0.29 eV (31%) too low and the 3 recombinations 0.28 eV (22%) too high. In rev-vdW-DF2, 29 differences between them of over 0.2 eV (0.87 on average) were 58% off, and 86% had the right sign. So rev-vdW-DF2 missed our pass mark (0.2 eV and 25%, with differences under 50% off and 85% right in sign). RPBE met it. Trends between faces are barely tested. No measured case had a halogen, a precursor or a large ligand, or was on Mo or a silicide.", "In all 26 whole reactions that were checked against tabulated enthalpies (of metal halides, carbonyls and RuO₄), all four methods put the way from the gaseous precursor to the film too far uphill, by a mean 1.6 to 1.9 eV a molecule (47% to 57% of the mean size). Their spread doesn't show this error, and how it's shared among the steps is unknown.", "A random 162 steps were searched again on PET-MAD alone, about three times as hard and from another seed. In rev-vdW-DF2 its top was over 0.1 eV lower (about 14% of a typical barrier) in 24, and that much higher in 11. Only 10 of the lower ones were converged saddles that lead to the products, and those were at most 0.5 eV lower.", "As a test of the program alone, VASP made r²SCAN+rVV10 single points on the same structures for 1099 steps of smaller fragments without spin. Its barriers differed from our DFT code's by a mean 0.004 eV (0.6% of their mean size), and by at most 0.03."], "outcome": "The top is a saddle that was converged on DFT's forces, with a negative curvature along its mode. DFT relaxations from its two sides gave the structures before and after it. Those could stop at 0.05 eV/Å, so either may be a shelf and no true minimum.", "top_above_the_reactants_eV": {"r²SCAN+rVV10": 3.38, "optB88-vdW": 3.13, "RPBE": 3.01}, "reaction_energy_eV": {"rev-vdW-DF2": 2.37, "r²SCAN+rVV10": 2.5, "optB88-vdW": 2.39, "RPBE": 2.29, "range": "0.21 eV, 9% of their mean size (0.13 eV without RPBE)", "signs": "agree"}, "rates": {"about": "By transition-state theory, at kT/h over the highest in free energy of the top and the two sides, with no tunnelling, diffusion or count of equivalent paths. Where two fragments meet, a constant is per site, and is to be multiplied by both coverages. The adsorbate's atoms vibrate harmonically on a rigid slab, with imaginary modes and those under 50 cm⁻¹ raised to that, which understates the entropy of what is loosely bound.", "°C": [200, 300, 400], "forward": {"rev-vdW-DF2_zero_point_change_to_the_top_eV": -0.12, "rev-vdW-DF2_prefactor_over_the_top_at_300_°C_per_s": "4.5e+13", "log10_rate_constant_per_s": {"rev-vdW-DF2": [-18.4, -12.7, -8.7], "r²SCAN+rVV10": [-21.2, -15.1, -10.7], "optB88-vdW": [-18.5, -12.8, -8.8], "RPBE": [-17.3, -11.8, -7.9], "range": [3.9, 3.3, 2.8], "range_without_RPBE": [2.8, 2.4, 2.0]}}, "backward": {"rev-vdW-DF2_zero_point_change_to_the_top_eV": -0.03, "rev-vdW-DF2_prefactor_over_the_top_at_300_°C_per_s": "6.8e+12", "log10_rate_constant_per_s": {"rev-vdW-DF2": [5.2, 6.6, 7.5], "r²SCAN+rVV10": [3.7, 5.3, 6.5], "optB88-vdW": [5.3, 6.7, 7.6], "RPBE": [5.4, 6.8, 7.7], "range": [1.7, 1.5, 1.2], "range_without_RPBE": [1.6, 1.4, 1.1]}}}, "in_rev-vdW-DF2": {"apart": {"Mo(NH)Cl*": "Mo to 4 Mo; Cl to 1 Mo; N to 1 Mo", "Mo(HCl)N*": "Mo to 4 Mo and 1 N; N to 2 Mo"}, "along_the_path": {"before": {"eV_against_the_top_on_the_structures_mesh": -2.07, "parting_N3–H4_Å": 1.04, "forming_Cl2–H4_Å": 3.79, "bonded": "Mo to 2 Mo and 1 N; N to 2 Mo"}, "top": {"eV_against_the_top_on_the_structures_mesh": 0.0, "parting_N3–H4_Å": 4.37, "forming_Cl2–H4_Å": 1.31, "bonded": "Mo to 3 Mo and 1 N; N to 3 Mo"}, "after": {"eV_against_the_top_on_the_structures_mesh": -0.7, "parting_N3–H4_Å": 4.29, "forming_Cl2–H4_Å": 1.31, "bonded": "Mo to 4 Mo; N to 2 Mo"}}, "at_the_top": {"bonds_to_the_slab_Å": {"Mo1–N(s)": [2.21], "Mo1–Mo(s)": [2.36, 2.57, 3.43], "N3–Mo(s)": [2.0, 2.39, 2.39]}, "own_bonds_Å": {"Mo1–Cl2": 2.58, "Mo1–N3": 1.9, "Cl2–H4": 1.31}, "bader_charge_e": -0.45, "bader_charges_e": {"Mo1": 0.78, "Cl2": -0.3, "N3": -1.19, "H4": 0.27}, "work_function_eV": {"clean": 4.15, "with_it": 3.33}, "d_band_centre_of_the_bonded_atoms_when_clean_eV": -0.3, "largest_move_of_a_slab_atom_Å": 0.25, "wavenumbers_cm-1": "27i 26 65 135 154 161 200 228 366 414 634 2523", "structure_Å": "Mo1 0.00 0.00 1.56; Cl2 0.06 -1.05 3.91; N3 1.70 0.66 1.04; H4 -0.32 -0.18 4.82; Mo(s) -0.14 -1.35 -0.37; N(s) -1.61 0.30 0.08; Mo(s) 0.06 1.84 -0.24; Mo(s) 2.71 -1.11 -0.22; Mo(s) 2.86 1.68 -0.23"}}, "run_times": ["a search for a fragment's poses with the learned potential PET-MAD (112 atoms): 535 s on 16 vCPUs (Intel Xeon).", "a search for a step's saddles with the learned potential PET-MAD (112 atoms): 2,203 s on 16 vCPUs (AMD EPYC).", "rev-vdW-DF2 search for a saddle and its ends in our DFT code, with the learned potential PET-MAD choosing the steps, 2 runs (112 atoms): 3,087 to 4,200 s each on 16 vCPUs (AMD EPYC).", "rev-vdW-DF2 relaxation of a slab in our DFT code (108 atoms): 56 s on 16 vCPUs (AMD EPYC).", "rev-vdW-DF2 single point on a slab in our DFT code, with a search for lower electronic states, 3 runs (108 to 112 atoms): 31 to 1,487 s each on 16 vCPUs (AMD EPYC, Intel Xeon).", "r²SCAN+rVV10 single point on a slab in our DFT code, with a search for lower electronic states, 2 runs (108 to 112 atoms): 219 to 227 s each on 16 vCPUs (AMD EPYC).", "optB88-vdW single point on a slab in our DFT code, with a search for lower electronic states, 2 runs (108 to 112 atoms): 73 to 95 s each on 16 vCPUs (AMD EPYC, Intel Xeon).", "RPBE single point on a slab in our DFT code, with a search for lower electronic states, 2 runs (108 to 112 atoms): 63 to 122 s each on 16 vCPUs (AMD EPYC, Intel Xeon).", "searches for saddles and their ends with a learned potential, and not DFT (112 atoms): 66 s on one shared H100.", "rev-vdW-DF2 force constants of an adsorbate by finite differences in our DFT code (112 atoms): 2,086 s on 16 vCPUs (Intel Xeon)."]}